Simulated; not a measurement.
{"material": "amorphous LuNbO₄ on 4H-SiC", "family": "amorphous insulators on GaN and silicon carbide", "design": {"channel": "4H-SiC", "host": "Nb", "guest": "Lu", "share": 0.5, "nitrogen": 0}, "what": "one cell of amorphous LuNbO₄", "formula": "Lu17Nb17O68", "method": "Quenched from the melt with the learned potential PET-MAD, which also gave the vibrations, and relaxed with its cell in r²SCAN (our DFT code). The gap with vibrations is from one snapshot, so its difference from the gap at rest is noisy. A gap is at Γ. It passes over one filled level for every 20 anions, and up to as many empty ones that are spread over fewer than ten atoms. The number of empty levels that are passed over is 2 in r²SCAN, 2 in HSE06, and in dielectric-dependent PBE0 2 at rest and 3 in the snapshot. So those four gaps may not all end on the same level. With 2 empty levels passed over in each, and the same filled ones, the gaps would be 3.76, 4.94, 5.76 and 5.39 eV. Our DFT code is version 0.2.0, and VASP is version 6.6.1, in our patched build r10. PET-MAD gives forces in two ways, as the gradient of its energy and by a quicker direct prediction, which needn't agree with it. This cell was quenched with the gradient, and the glasses in the method's own check against measurements with the direct forces. The optical permittivity is from r²SCAN in VASP.", "check_against_measurements": {"summary": "Barriers for holes were compared with 18 photoemission values from three groups, mostly of simple oxides on GaN. A change of insulator within one group's values was 0.63 eV off, against 1.03 eV for predicting no change, but among the metal oxides alone it was hardly better than predicting no change. Barriers for electrons failed the same check (1.6 eV off, no better than no change), and oxynitrides, the interface's own dipole and the other properties are unchecked.", "properties": {"barrier for holes": {"bar": "missed, with an error in a change of 0.63 eV, where 0.5 was allowed and predicting no change gives 1.03", "least_change_taken_as_resolved": "0.65 eV"}}, "failed": {"barrier for electrons": "an error in a change of 1.63 eV, against a bar of 0.50 and 1.60 for predicting no change"}}, "known_limit": "Against 12 measured cases on GaN and SiC, ten of this method's conduction edges were within about 0.8 eV, as often high as low. MgO's was about 3 eV too low, and that of an oxide of Al and Ti 1.5 eV too high. So a change in the barrier for electrons between insulators was no better than predicting none.", "caveats": ["By our own rule, a cell is partly crystallised if its cations' strongest Bragg peak is over half a perfect crystal's. Glassy ones have 0.15 to 0.4 of it, and some lie between.", "The hybrid's gaps of these glasses can miss those of real films by about 2 eV either way. Silica's is 9.9 eV against a measured 8.9 (Afanas'ev and Stesmans, 2000), and MgO's barriers on GaN are 2.3 eV for holes and 0.1 for electrons, against a measured 1.2 and 2.8 (Supardan and colleagues, 2019)."], "quench_ps": 13.8, "partly_crystallised": false, "density_g_cm3": 6.219, "optical_permittivity_zz": 3.911, "gap_ev": {"r2scan": 3.757, "hse06": 4.936, "dielectric_dependent_pbe0": 5.758, "dielectric_dependent_pbe0_with_vibrations": 5.487}, "cations": {"Lu": {"anions_around": 6.706, "median_bond_angstrom": 2.239}, "Nb": {"anions_around": 5.353, "median_bond_angstrom": 1.948}}, "largest_force_left_ev_angstrom": 0.042, "structure_from_learned_potential": {"lattice_angstrom": [[11.573, 0.0, 0.0], [0.0, 11.573, 0.0], [0.0, 0.0, 11.573]], "sites_fractional": [["Lu", 0.352, 0.2386, 0.2417], ["Lu", 0.4784, 0.0574, 0.0435], ["O", 0.9545, 0.8799, 0.6327], ["O", 0.3644, 0.413, 0.3108], ["Nb", 0.376, 0.9427, 0.3464], ["O", 0.3355, 0.5026, 0.6336], ["O", 0.0041, 0.3735, 0.2864], ["Nb", 0.9737, 0.875, 0.9897], ["O", 0.512, 0.6061, 0.2619], ["O", 0.9974, 0.5494, 0.7051], ["Lu", 0.4821, 0.3808, 0.9848], ["O", 0.4131, 0.0503, 0.2255], ["O", 0.1048, 0.9761, 0.02], ["Nb", 0.0848, 0.8441, 0.7321], ["Nb", 0.3474, 0.8746, 0.8481], ["Lu", 0.6878, 0.2944, 0.677], ["O", 0.8106, 0.5363, 0.2564], ["O", 0.8381, 0.9477, 0.0473], ["O", 0.6996, 0.72, 0.1548], ["O", 0.7304, 0.8942, 0.6226], ["Lu", 0.0725, 0.5377, 0.3628], ["O", 0.8297, 0.4111, 0.7582], ["O", 0.5173, 0.3699, 0.6063], ["O", 0.3576, 0.4726, 0.0966], ["O", 0.8839, 0.9837, 0.459], ["O", 0.6382, 0.0088, 0.3982], ["O", 0.4193, 0.527, 0.873], ["O", 0.141, 0.387, 0.6851], ["Lu", 0.53, 0.1167, 0.5064], ["O", 0.4212, 0.2304, 0.0735], ["Nb", 0.9605, 0.4074, 0.1167], ["Nb", 0.4779, 0.4877, 0.7193], ["O", 0.6444, 0.1571, 0.0259], ["Nb", 0.1377, 0.2327, 0.6729], ["Nb", 0.7093, 0.8086, 0.0046], ["O", 0.3528, 0.8939, 0.0112], ["O", 0.2182, 0.9369, 0.755], ["O", 0.2298, 0.8975, 0.3054], ["O", 0.9724, 0.9766, 0.833], ["Nb", 0.0766, 0.2526, 0.385], ["Nb", 0.8539, 0.5336, 0.6314], ["O", 0.7438, 0.4285, 0.5576], ["O", 0.0088, 0.2304, 0.7764], ["O", 0.8855, 0.4719, 0.9865], ["Nb", 0.7863, 0.0915, 0.4007], ["O", 0.1483, 0.5151, 0.8852], ["O", 0.2133, 0.1611, 0.8061], ["O", 0.4782, 0.8277, 0.3131], ["O", 0.3068, 0.2196, 0.617], ["O", 0.0227, 0.5537, 0.1724], ["Lu", 0.2108, 0.8515, 0.1337], ["O", 0.7736, 0.6311, 0.7448], ["Lu", 0.8941, 0.6991, 0.1993], ["Nb", 0.6502, 0.5298, 0.2097], ["O", 0.7402, 0.8919, 0.8475], ["O", 0.2837, 0.6819, 0.1346], ["Nb", 0.8922, 0.8038, 0.4692], ["O", 0.1736, 0.1857, 0.2811], ["O", 0.399, 0.985, 0.4963], ["Lu", 0.185, 0.5733, 0.7152], ["O", 0.6078, 0.9172, 0.0803], ["O", 0.6382, 0.4036, 0.2999], ["O", 0.2794, 0.7261, 0.8407], ["O", 0.5356, 0.1528, 0.6879], ["O", 0.4068, 0.0524, 0.8684], ["O", 0.998, 0.7207, 0.3817], ["O", 0.5474, 0.6174, 0.6707], ["Lu", 0.6416, 0.7641, 0.7271], ["Nb", 0.3897, 0.1744, 0.7592], ["Lu", 0.8077, 0.3861, 0.3905], ["O", 0.902, 0.2171, 0.387], ["O", 0.6319, 0.4775, 0.0586], ["O", 0.1668, 0.3733, 0.4419], ["O", 0.7844, 0.1216, 0.7129], ["O", 0.4283, 0.2201, 0.405], ["O", 0.8309, 0.2959, 0.1518], ["O", 0.7791, 0.0644, 0.2354], ["O", 0.6351, 0.6985, 0.9169], ["O", 0.8206, 0.6846, 0.5411], ["O", 0.0429, 0.7699, 0.8691], ["Lu", 0.3608, 0.3674, 0.4961], ["Lu", 0.0022, 0.411, 0.8395], ["Lu", 0.2809, 0.5907, 0.9732], ["Nb", 0.8236, 0.9728, 0.7278], ["O", 0.4052, 0.31, 0.83], ["O", 0.861, 0.7347, 0.0066], ["O", 0.4833, 0.8494, 0.7781], ["O", 0.893, 0.1572, 0.9731], ["O", 0.0344, 0.8009, 0.1262], ["O", 0.1367, 0.7335, 0.6358], ["Lu", 0.6434, 0.8786, 0.2615], ["Lu", 0.7327, 0.525, 0.8897], ["O", 0.0578, 0.32, 0.0252], ["O", 0.7035, 0.2035, 0.4928], ["Lu", 0.0683, 0.1357, 0.9256], ["O", 0.7993, 0.8111, 0.3358], ["Nb", 0.7883, 0.1473, 0.0871], ["Nb", 0.354, 0.5638, 0.2408], ["O", 0.0795, 0.1691, 0.5315], ["O", 0.6076, 0.4078, 0.8197], ["O", 0.9386, 0.4918, 0.4833], ["O", 0.2453, 0.6009, 0.3517]]}, "structure_after_r2scan": {"lattice_angstrom": [[11.6, -0.026, 0.149], [-0.026, 11.368, -0.637], [0.149, -0.637, 11.462]], "sites_fractional": [["Lu", 0.3309, 0.2668, 0.2131], ["Lu", 0.4775, 0.046, 0.0455], ["O", 0.9545, 0.8829, 0.6271], ["O", 0.3778, 0.4342, 0.3214], ["Nb", 0.3362, 0.0171, 0.3426], ["O", 0.3585, 0.5259, 0.6347], ["O", 0.9916, 0.3893, 0.2948], ["Nb", 0.994, 0.873, 0.9873], ["O", 0.5089, 0.6518, 0.2678], ["O", 0.0103, 0.4946, 0.6949], ["Lu", 0.4861, 0.3854, 0.988], ["O", 0.3398, 0.0708, 0.1767], ["O", 0.1179, 0.9839, 0.017], ["Nb", 0.0831, 0.8295, 0.7112], ["Nb", 0.3541, 0.8472, 0.8309], ["Lu", 0.7005, 0.2805, 0.6862], ["O", 0.8209, 0.5424, 0.2432], ["O", 0.8569, 0.9615, 0.0464], ["O", 0.7152, 0.7331, 0.1646], ["O", 0.7378, 0.8915, 0.6288], ["Lu", 0.0655, 0.564, 0.3781], ["O", 0.8271, 0.4033, 0.7741], ["O", 0.4991, 0.3413, 0.5986], ["O", 0.3417, 0.4673, 0.1063], ["O", 0.8561, 0.9631, 0.4402], ["O", 0.6272, 0.0187, 0.3702], ["O", 0.4233, 0.5276, 0.8834], ["O", 0.2135, 0.3609, 0.6563], ["Lu", 0.5152, 0.1406, 0.5083], ["O", 0.4421, 0.2343, 0.0679], ["Nb", 0.9572, 0.4108, 0.1276], ["Nb", 0.4816, 0.4721, 0.7262], ["O", 0.6518, 0.1368, 0.0224], ["Nb", 0.1707, 0.21, 0.6623], ["Nb", 0.7222, 0.8217, 0.0165], ["O", 0.3645, 0.8714, 0.9948], ["O", 0.2271, 0.9052, 0.7347], ["O", 0.1933, 0.9545, 0.3237], ["O", 0.9859, 0.9739, 0.8313], ["Nb", 0.069, 0.2665, 0.3838], ["Nb", 0.8596, 0.5236, 0.6447], ["O", 0.7537, 0.4143, 0.5696], ["O", 0.0378, 0.2305, 0.7633], ["O", 0.8853, 0.4811, 0.0039], ["Nb", 0.778, 0.0885, 0.3934], ["O", 0.1484, 0.5017, 0.8804], ["O", 0.2263, 0.143, 0.8061], ["O", 0.4066, 0.886, 0.2479], ["O", 0.3337, 0.1561, 0.617], ["O", 0.0408, 0.5578, 0.1806], ["Lu", 0.2356, 0.8795, 0.1417], ["O", 0.8086, 0.631, 0.7797], ["Lu", 0.9162, 0.6973, 0.1848], ["Nb", 0.6576, 0.5602, 0.2262], ["O", 0.7474, 0.8965, 0.8564], ["O", 0.2872, 0.6916, 0.1458], ["Nb", 0.829, 0.7957, 0.4813], ["O", 0.1511, 0.2112, 0.2541], ["O", 0.4166, 0.982, 0.4702], ["Lu", 0.1857, 0.5576, 0.7123], ["O", 0.6101, 0.9193, 0.1032], ["O", 0.6373, 0.4493, 0.3249], ["O", 0.2737, 0.702, 0.8312], ["O", 0.5516, 0.1399, 0.6934], ["O", 0.4188, 0.0284, 0.8653], ["O", 0.948, 0.7276, 0.3762], ["O", 0.5893, 0.5768, 0.6937], ["Lu", 0.6686, 0.7471, 0.7309], ["Nb", 0.4033, 0.1513, 0.7679], ["Lu", 0.8094, 0.3946, 0.3842], ["O", 0.9045, 0.2253, 0.4066], ["O", 0.629, 0.4895, 0.0757], ["O", 0.1587, 0.4001, 0.4407], ["O", 0.8034, 0.1244, 0.7181], ["O", 0.3829, 0.1999, 0.3834], ["O", 0.8282, 0.303, 0.1583], ["O", 0.7999, 0.0903, 0.2331], ["O", 0.6426, 0.707, 0.9266], ["O", 0.798, 0.6742, 0.5772], ["O", 0.0451, 0.7632, 0.8507], ["Lu", 0.3452, 0.381, 0.4932], ["Lu", 0.9953, 0.4018, 0.8514], ["Lu", 0.2744, 0.5876, 0.9792], ["Nb", 0.835, 0.9758, 0.7409], ["O", 0.4035, 0.3033, 0.832], ["O", 0.8721, 0.742, 0.0081], ["O", 0.4884, 0.8083, 0.7564], ["O", 0.8926, 0.1658, 0.9545], ["O", 0.0585, 0.8037, 0.1149], ["O", 0.1147, 0.6962, 0.613], ["Lu", 0.5814, 0.8487, 0.2759], ["Lu", 0.7329, 0.5246, 0.9047], ["O", 0.057, 0.319, 0.0265], ["O", 0.6951, 0.2016, 0.4983], ["Lu", 0.0761, 0.135, 0.92], ["O", 0.7021, 0.7683, 0.3934], ["Nb", 0.7954, 0.143, 0.0769], ["Nb", 0.3525, 0.5846, 0.2499], ["O", 0.1164, 0.1715, 0.5072], ["O", 0.6073, 0.3936, 0.8302], ["O", 0.9279, 0.5098, 0.4853], ["O", 0.2425, 0.6239, 0.3619]]}, "run_times": ["r²SCAN and HSE06 on the channel's crystal in our DFT code (8 atoms): 8 s on 16 vCPUs (Intel Xeon).", "melt and quench of the insulator on the channel with PET-MAD, 10 runs (270 atoms): 638 to 2,855 s each on 16 vCPUs (AMD EPYC, Intel Xeon).", "r²SCAN relaxation of the stack in our DFT code, 10 runs (366 atoms): 293 to 807 s each on 16 vCPUs (AMD EPYC, Intel Xeon).", "melt, quench and vibrations of the glass with PET-MAD, on its energy's gradient, 6 runs (102 atoms): 3,139 to 3,248 s each on 4 vCPUs (Intel Xeon).", "r²SCAN relaxation of the glass in our DFT code, 6 runs (102 atoms): 180 to 1,176 s each on 16 vCPUs (AMD EPYC, Intel Xeon).", "levels of the glass in our DFT code, once with HSE06 and twice with dielectric-dependent PBE0, 6 runs (102 atoms): 627 to 1,296 s each on 16 vCPUs (AMD EPYC, Intel Xeon)."]}